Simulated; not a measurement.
{"formula": "Ti4GaPN2", "space_group": "P-6m2", "property": "optical response and colour of a metal", "method": {"name": "r²SCAN", "program": "dft", "known_error": "In our tests on 21 metals, its reflectance near 633 nm missed the measured one by 4 percentage points in the median, but by 19 to 28 in copper, TiN and AuAl₂, and in an earlier test by 38 in VN."}, "notes": ["The spectrum is that of independent particles, without local fields or spin–orbit coupling. The free electrons' damping isn't calculated, but taken as 0.1 eV. The transitions between bands are smeared by 0.1 eV, and their lifetimes, which would smooth peaks and dips, are left out.", "A reflectance is a flat surface's at normal incidence, and the colour is that of its mirror reflection in daylight. They and ε are means over polarisations. The film is free-standing and has that mean ε, and the sunlight is AM1.5G. The sphere is far smaller than the wavelength, and a value for a range is a mean over photon energy. The dip is the lowest clear local minimum from 390 to 750 nm, and its place is only rough.", "The lowest plasmon is taken as the first energy at which ε₁ rises through zero with an ε₂ under 2, or under 5 if that zero is sharp. The strongest peak of energy loss can lie far higher. Over 8 eV ε₁ often grazes zero, so the plasmon can be many eV wide, and another zero could have counted. Its energy hasn't been tested against measurement."], "values": {"unscreened_plasma_energy_of_free_electrons_eV": 2.82, "polarisation_of_plasmon_and_onset": "none, as they are those of the mean ε", "lowest_plasmon_eV": 16.6, "interband_onset_eV": null, "reflectance_percent": {"450 nm": 54, "550 nm": 56, "633 nm": 53, "650 nm": 52}, "permittivity_at_633_nm": {"ε1": 5.5, "ε2": 23}, "dip_in_reflectance": {"wavelength_nm": 700, "reflectance_percent": 51}, "interband_ε2": {"0.5 eV": 70, "0.75 eV": 53, "1 eV": 37, "1.25 eV": 28, "1.5 eV": 26, "2 eV": 23, "3 eV": 13, "5 eV": 9.5}, "colour_CIELAB": {"L*": 79, "a*": -2, "b*": 0, "C*": 2}, "sunlight_absorbed_by_an_opaque_piece_percent": 43, "daylight_through_a_10_nm_film_percent": 19, "width_of_hyperbolic_range_eV": 0.0, "absorption_of_a_small_sphere_in_water_um2_per_um3": {"400 to 700 nm": 14, "700 to 1350 nm": 5.1}, "mean_interband_ε2_from_800_to_2500_nm": 41}, "structure": {"cell": {"a": 3.077, "c": 12.246}, "sites": [["Ti", "2g", 0, 0, 0.3602], ["Ti", "2h", "1/3", "2/3", 0.1748], ["Ga", "1a", 0, 0, 0], ["P", "1d", "1/3", "2/3", 0.5], ["N", "2i", "2/3", "1/3", 0.264]], "relaxed_in": "r²SCAN", "starting_structure": "a calculated one from the Open Quantum Materials Database"}, "ground_state": {"method": "r²SCAN", "program": "dft", "energy_above_hull_meV_per_atom": 51, "magnetic_order": "none"}, "notes_on_the_results": {"notes": ["The mean ε₁ first rises through zero at 0.32 eV, but with an ε₂ of 94 that is too damped to count as a plasmon. The lowest zero that is sharp, or has little loss, is the plasmon at 16.60 eV.", "Up to 8 eV, the mean ε₂ of the transitions between bands has a local peak of 10 at 5.5 eV. It is already over 1 at 0.3 eV, the lowest energy that is looked at, so no onset is given. A clear window, in which it stays under 1 just above the plasmon, is looked for only where the plasmon lies under 5 eV.", "Between 0.5 and 5 eV, a small sphere of it in water absorbs with its most prominent peak at 3.81 eV, where its cross-section for each volume is 44 μm² per μm³ and ε is −0.71 + 6.6i. The sphere's plasmon needs ε₁ near −3.5 and a small ε₂.", "From 0.64 eV to 1.19 eV, ε₁ is negative for one polarisation and positive for another, and that is the widest of several such stretches. But to count as hyperbolic it has to be larger in size than ε₂ in both, and no such range is 0.05 eV wide. Within that stretch it comes nearest at 0.89 eV, where ε is −6.1 + 46i across c and 6.2 + 46i along c."]}, "run_times": {"this_property": ["r²SCAN single point with independent-particle optics (8 atoms, 784 k-points, 92 bands, k·p interpolation between the k-points): 1.7 min on 4 vCPUs (Intel Xeon)."]}}